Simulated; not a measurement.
{"formula": "Sc3RhPtGa3Ge", "space_group": "P-6", "property": "electric field gradients and quadrupole couplings", "method": {"name": "r²SCAN", "program": "dft", "known_error": "These runs use's own PAW data, which differ from the ground state's."}, "notes": ["The gradients are for atoms at rest. Vzz is the tensor's principal value of largest size. A coupling is the size of eQVzz/h, for the isotope's tabulated quadrupole moment Q (Stone, IAEA, INDC(NDS)-0833, 2021).", "Spin–orbit coupling is left out, which can move the gradients at and beside Pt. In our tests it moved some heavy elements' by next to nothing, and Bi's in Bi₂Se₃ by over half.", "We haven't compared a gradient at Pt with measurement, so the known error doesn't cover it."], "caution": "Some of these results are doubtful; see the notes after them.", "values": {"sites": {"Sc": {"Vzz_1e21_V_per_m2": -1.03, "asymmetry": 0.63, "isotope": "45Sc", "quadrupole_coupling_size_MHz": 5.48, "highest_NQR_line_MHz": 1.13}, "Rh": {"Vzz_1e21_V_per_m2": 5.49, "asymmetry": 0.0}, "Pt": {"Vzz_1e21_V_per_m2": 34.8, "asymmetry": 0.0, "Vzz_axis": "along c"}, "Ga": {"Vzz_1e21_V_per_m2": 6.86, "asymmetry": 0.02, "isotope": "69Ga", "quadrupole_coupling_size_MHz": 28.4, "highest_NQR_line_MHz": 14.2}, "Ge": {"Vzz_1e21_V_per_m2": -9.28, "asymmetry": 0.0, "isotope": "73Ge", "quadrupole_coupling_size_MHz": 44.0, "highest_NQR_line_MHz": 7.33}}}, "structure": {"cell": {"a": 6.867, "c": 3.82}, "sites": [["Sc", "3j", 0.0041, 0.4128, 0], ["Rh", "1a", 0, 0, 0], ["Pt", "1d", "1/3", "2/3", 0.5], ["Ga", "3k", 0.0112, 0.7572, 0.5], ["Ge", "1f", "2/3", "1/3", 0.5]], "relaxed_in": "r²SCAN", "starting_structure": "a calculated one from the Open Quantum Materials Database"}, "ground_state": {"method": "r²SCAN", "program": "dft", "energy_above_hull_meV_per_atom": 0, "magnetic_order": "none"}, "notes_on_the_results": {"notes": ["By Löwdin's projections in the DFT code, Pt's d orbitals hold 8.98 electrons, and dxy + dx²−y² − (dxz + dyz)/2 − dz² is −0.03, with z along the axis of Vzz. These counts move charge from anions to cations, so they compare only between sites with like neighbours, and to about 0.03 electron. A positive imbalance makes Vzz more positive, but uneven p orbitals, which aren't counted, often outweigh it.", "The gradient at Pt is what is left of large parts that cancel.", "At Sc, Rh, Ga and Ge, a coarser mesh of k-points may change the gradient by up to a quarter, or by 0.04 × 10²¹ V/m² where it is small."]}, "run_times": {"this_property": ["r²SCAN single point with electric field gradients (9 atoms, 3,024 k-points): 62 s on 4 vCPUs (Intel Xeon).", "r²SCAN single point with electric field gradients on a coarser k-mesh as a check (9 atoms, 1,700 k-points): 52 s on 4 vCPUs (Intel Xeon).", "r²SCAN single point (9 atoms, 637 k-points): 44 s on 4 vCPUs (AMD EPYC).", "Together these used 11 vCPU-minutes."]}}